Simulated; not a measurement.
{"material": "amorphous Zr₀.₇Ti₀.₃O₁.₂₂N₀.₅₂ on monolayer WSe₂", "family": "amorphous insulators on monolayer channels", "design": {"channel": "WSe2", "host": "Zr", "guest": "Ti", "share": 0.3, "nitrogen": 0.3}, "what": "one periodic stack of amorphous Zr₀.₇Ti₀.₃O₁.₂₂N₀.₅₂ and monolayer WSe₂, with two interfaces", "formula": "Ti13W12Zr31H8N24O56Se24", "method": "A stack is periodic, with one perfect trigonal prismatic sheet of 12 formula units between the two faces of a film of the insulator. The film was melted and quenched alone by the learned potential PET-MAD, with every mass set to 25 u, and four hydrogens on each face, which extra anions balance (two H₂O in an oxide). Restraints kept it within 21 Å, the anions apart, and each hydrogen on an anion near its face. That potential, with D3's dispersion, laid the sheet on the film and set the stack's height. Then r²SCAN+rVV10 relaxed its atoms for up to about eight steps at Γ, and r²SCAN at one other k-point lined up the sheet and the film's middle by the potentials at their atoms. The insulator's edges are medians over 6 cells of the glass alone, which PET-MAD quenched and r²SCAN relaxed. They are from PBE0 with 1/ε∞ of exact exchange, in one snapshot of PET-MAD's zero-point and 300 K vibrations. The sheet is cut from the 2H crystal, as r²SCAN+rVV10 relaxes that. Its edges are the free sheet's in HSE06, each moved as spin–orbit coupling moves r²SCAN's. The code is our DFT code, but for the crystal, the spin–orbit shifts and the glass's ε∞, which are VASP's.", "check_against_measurements": {"summary": "This method failed its check, against 20 barriers for holes by photoemission on MoS₂ and WS₂ of one or more layers. A change of insulator was 1.31 eV off (root mean square), where 0.5 was allowed and predicting no change gives 1.28. The values were 1.0 eV off, and the worst, one each of TiO₂ and ZnO, 2.5 eV. Three changes of channel on silica were 0.95 eV off, against 0.57. Six conduction edges by internal photoemission were from 0.4 eV too low to 1.4 eV too high. These figures are from before hydrogen was tethered to the anions in the melt. The channel's gap, which the barrier for electrons subtracts, is unchecked, as are the density, the permittivity and the bonds.", "properties": {}}, "caveats": ["The barriers rest on the dipoles of the film's faces, which the potential and the assumed amount of hydrogen set, and the standard errors leave that out. The potential feels no long-range field, and nothing keeps a film unpolarised. So a stack's barriers are for the film's middle, between faces whose own can differ by 2 eV. An insulator that is grown on a sheet may meet it quite differently, and its screening of the sheet's gap isn't included.", "A stack has a gap if r²SCAN gives it over 0.3 eV at its one k-point. The others are averaged in, and the mean is unsound if they are the majority.", "By our own rule, a cell is partly crystallised if its cations' strongest Bragg peak is over half a perfect crystal's. Glassy ones have 0.15 to 0.4 of it, and some lie between.", "The hybrid's gaps of these glasses can miss those of real films by about 2 eV either way. Silica's is 9.9 eV against a measured 8.9 (Afanas'ev and Stesmans, 2000).", "The quick quench leaves defects in some films, such as molecules of water, or silicon with under four anions."], "this_stack": {"electron_barrier_ev": 0.229, "hole_barrier_ev": 1.726, "r2scan_gap_at_one_k_point_ev": 1.664}, "mean_of_all_stacks": {"electron_barrier_ev": 0.474, "hole_barrier_ev": 1.478, "percent_with_a_gap": 100.0}, "partly_crystallised": false, "strongest_bragg_peak_of_the_cations": 0.395, "closest_pair_across_without_hydrogen": {"atoms": "Se–O", "angstrom": 3.12}, "hydrogens_on_no_anion": 0, "oxygens_with_two_or_more_hydrogens": 0, "quench_ps": 14.1, "structure_from_learned_potential": {"lattice_angstrom": [[11.424, 0.0, 0.0], [-5.712, 9.894, 0.0], [0.0, 0.0, 24.854]], "sites_fractional": [["W", 0.1679, 0.6515, 0.0595], ["Se", 0.8347, 0.3158, 0.9947], ["Se", 0.8345, 0.3178, 0.1267], ["W", 0.3343, 0.9847, 0.0595], ["Se", 0.0014, 0.651, 0.9926], ["Se", 0.0014, 0.6515, 0.1265], ["W", 0.1676, 0.1507, 0.059], ["Se", 0.8363, 0.8193, 0.992], ["Se", 0.834, 0.8167, 0.1259], ["W", 0.3344, 0.4849, 0.0583], ["Se", 0.001, 0.1514, 0.9926], ["Se", 0.0016, 0.1505, 0.1264], ["W", 0.5017, 0.8185, 0.0589], ["Se", 0.1666, 0.4842, 0.9925], ["Se", 0.1698, 0.4854, 0.1262], ["W", 0.5011, 0.3173, 0.0586], ["Se", 0.1682, 0.9843, 0.9922], ["Se", 0.1678, 0.9851, 0.1263], ["W", 0.6691, 0.6511, 0.058], ["Se", 0.3341, 0.3175, 0.9916], ["Se", 0.3351, 0.319, 0.1248], ["W", 0.8347, 0.9845, 0.0595], ["Se", 0.5016, 0.6521, 0.9915], ["Se", 0.5026, 0.6507, 0.1242], ["W", 0.6664, 0.1495, 0.0602], ["Se", 0.3345, 0.8182, 0.9924], ["Se", 0.3352, 0.818, 0.1261], ["W", 0.835, 0.4852, 0.0597], ["Se", 0.5013, 0.1501, 0.9925], ["Se", 0.5003, 0.1517, 0.1265], ["W", 0.0018, 0.818, 0.0594], ["Se", 0.6692, 0.4836, 0.9917], ["Se", 0.6666, 0.4839, 0.1251], ["W", 0.0026, 0.3178, 0.0602], ["Se", 0.6686, 0.9851, 0.9926], ["Se", 0.6674, 0.9833, 0.1266], ["Ti", 0.0477, 0.7615, 0.616], ["O", 0.8665, 0.4358, 0.4945], ["N", 0.8356, 0.0176, 0.6325], ["Zr", 0.3102, 0.7458, 0.6236], ["Zr", 0.2926, 0.6147, 0.7928], ["O", 0.3812, 0.459, 0.3251], ["Zr", 0.9011, 0.3976, 0.8114], ["Ti", 0.0229, 0.8306, 0.3308], ["O", 0.6758, 0.1764, 0.4602], ["O", 0.7122, 0.0375, 0.5367], ["Zr", 0.6245, 0.2411, 0.7211], ["O", 0.4565, 0.011, 0.371], ["Zr", 0.8485, 0.2465, 0.5084], ["N", 0.7545, 0.9182, 0.4226], ["O", 0.8833, 0.8534, 0.3549], ["O", 0.3648, 0.1447, 0.6405], ["Zr", 0.4897, 0.5913, 0.6084], ["O", 0.6236, 0.629, 0.6674], ["N", 0.1538, 0.1515, 0.5739], ["O", 0.8419, 0.2769, 0.5873], ["O", 0.7899, 0.6, 0.24], ["O", 0.2596, 0.642, 0.3284], ["O", 0.5807, 0.0531, 0.8746], ["O", 0.1831, 0.8524, 0.364], ["Zr", 0.9637, 0.0407, 0.403], ["O", 0.0966, 0.5695, 0.7989], ["O", 0.4504, 0.9501, 0.591], ["O", 0.4592, 0.6037, 0.7551], ["O", 0.2632, 0.3302, 0.4105], ["O", 0.8865, 0.9477, 0.5192], ["O", 0.7037, 0.1409, 0.6726], ["O", 0.7243, 0.2318, 0.7833], ["O", 0.9952, 0.4433, 0.393], ["O", 0.9458, 0.6393, 0.3484], ["O", 0.5887, 0.292, 0.2931], ["Ti", 0.6855, 0.7359, 0.382], ["Zr", 0.4887, 0.4341, 0.3947], ["O", 0.315, 0.5433, 0.863], ["O", 0.2826, 0.5426, 0.6234], ["Zr", 0.1934, 0.3561, 0.5676], ["N", 0.4574, 0.0704, 0.7436], ["O", 0.961, 0.1297, 0.7335], ["O", 0.7449, 0.3611, 0.3779], ["O", 0.3539, 0.0506, 0.483], ["Zr", 0.0603, 0.6723, 0.7364], ["N", 0.7877, 0.7654, 0.7471], ["N", 0.5643, 0.7755, 0.3444], ["Zr", 0.5419, 0.995, 0.7985], ["Ti", 0.5245, 0.3436, 0.6136], ["N", 0.088, 0.9904, 0.4443], ["Zr", 0.1989, 0.2597, 0.3233], ["Zr", 0.6206, 0.7692, 0.7231], ["O", 0.9967, 0.2966, 0.832], ["O", 0.5172, 0.8611, 0.4615], ["O", 0.1499, 0.0677, 0.3449], ["N", 0.2235, 0.859, 0.6489], ["O", 0.883, 0.3893, 0.2889], ["Zr", 0.8816, 0.4454, 0.63], ["Zr", 0.5393, 0.2248, 0.4751], ["O", 0.9299, 0.812, 0.5815], ["Zr", 0.1339, 0.6532, 0.3837], ["N", 0.5357, 0.6135, 0.4384], ["Zr", 0.8274, 0.5335, 0.4319], ["Zr", 0.6499, 0.9996, 0.6161], ["Ti", 0.1473, 0.4525, 0.6829], ["O", 0.298, 0.7013, 0.543], ["O", 0.3119, 0.3294, 0.8186], ["Zr", 0.0922, 0.5844, 0.5115], ["Zr", 0.4043, 0.6678, 0.4835], ["O", 0.5943, 0.5031, 0.5712], ["O", 0.6517, 0.9368, 0.7577], ["Zr", 0.2717, 0.0341, 0.4061], ["O", 0.3764, 0.4952, 0.5331], ["O", 0.9425, 0.1827, 0.4516], ["N", 0.2274, 0.591, 0.4416], ["O", 0.4194, 0.6541, 0.238], ["Zr", 0.5919, 0.944, 0.3888], ["O", 0.8378, 0.4295, 0.879], ["Zr", 0.3301, 0.0241, 0.5711], ["Ti", 0.2096, 0.1859, 0.6486], ["O", 0.5057, 0.2249, 0.556], ["Ti", 0.9739, 0.9934, 0.5989], ["Zr", 0.1162, 0.3699, 0.4297], ["O", 0.0323, 0.0375, 0.8147], ["N", 0.9626, 0.3933, 0.6929], ["N", 0.4513, 0.2284, 0.3961], ["N", 0.096, 0.2851, 0.6455], ["O", 0.1559, 0.865, 0.5451], ["O", 0.0297, 0.8269, 0.2597], ["N", 0.6787, 0.3878, 0.6541], ["O", 0.1911, 0.254, 0.2457], ["Zr", 0.9744, 0.9353, 0.7455], ["Ti", 0.5789, 0.1992, 0.3524], ["N", 0.1116, 0.863, 0.7562], ["Zr", 0.7504, 0.5791, 0.7137], ["O", 0.6001, 0.7372, 0.5391], ["N", 0.6769, 0.5638, 0.3591], ["O", 0.2288, 0.6515, 0.7051], ["Ti", 0.8834, 0.2969, 0.3451], ["Ti", 0.9105, 0.1863, 0.674], ["O", 0.7989, 0.688, 0.4706], ["O", 0.7157, 0.1308, 0.3487], ["O", 0.5728, 0.3963, 0.7473], ["Ti", 0.6229, 0.5799, 0.4985], ["O", 0.2079, 0.4139, 0.7456], ["O", 0.2534, 0.1918, 0.7298], ["Zr", 0.7607, 0.4789, 0.3034], ["N", 0.0224, 0.2372, 0.3516], ["N", 0.927, 0.6471, 0.6709], ["N", 0.0748, 0.3846, 0.5148], ["O", 0.8635, 0.535, 0.767], ["O", 0.3875, 0.8068, 0.8058], ["Ti", 0.405, 0.631, 0.3102], ["Zr", 0.3992, 0.3937, 0.7375], ["N", 0.3934, 0.3878, 0.6473], ["N", 0.0574, 0.606, 0.5929], ["N", 0.0316, 0.6833, 0.4557], ["Zr", 0.0996, 0.2257, 0.7972], ["Zr", 0.2688, 0.0039, 0.7108], ["O", 0.5189, 0.792, 0.6457], ["Ti", 0.7177, 0.9011, 0.4989], ["Zr", 0.9978, 0.8367, 0.4967], ["N", 0.6133, 0.4313, 0.4646], ["N", 0.0723, 0.0009, 0.6644], ["H", 0.2315, 0.2785, 0.2105], ["H", 0.7333, 0.6344, 0.2275], ["H", 0.3831, 0.7014, 0.2183], ["H", 0.9507, 0.7529, 0.2415], ["H", 0.3337, 0.4032, 0.844], ["H", 0.6426, 0.1421, 0.8875], ["H", 0.3435, 0.5847, 0.8977], ["H", 0.8509, 0.4079, 0.9151]]}, "structure_after_r2scan": {"lattice_angstrom": [[11.424, 0.0, 0.0], [-5.712, 9.894, 0.0], [0.0, 0.0, 24.854]], "sites_fractional": [["W", 0.1704, 0.6159, 0.0584], ["Se", 0.8378, 0.2813, 0.9924], ["Se", 0.8377, 0.2829, 0.1256], ["W", 0.3376, 0.9509, 0.0582], ["Se", 0.005, 0.617, 0.9911], ["Se", 0.0043, 0.6167, 0.1258], ["W", 0.1703, 0.1158, 0.058], ["Se", 0.8388, 0.7841, 0.9908], ["Se", 0.8378, 0.7837, 0.1246], ["W", 0.3375, 0.4503, 0.0577], ["Se", 0.0044, 0.1168, 0.9907], ["Se", 0.0044, 0.1159, 0.1257], ["W", 0.5056, 0.7834, 0.058], ["Se", 0.17, 0.4496, 0.9909], ["Se", 0.1718, 0.4502, 0.1257], ["W", 0.5049, 0.2833, 0.0579], ["Se", 0.1712, 0.9499, 0.9906], ["Se", 0.1712, 0.9504, 0.1256], ["W", 0.6715, 0.6159, 0.0575], ["Se", 0.3375, 0.283, 0.9907], ["Se", 0.3379, 0.2834, 0.1246], ["W", 0.8376, 0.9507, 0.058], ["Se", 0.5047, 0.6168, 0.9905], ["Se", 0.5056, 0.6158, 0.1246], ["W", 0.6696, 0.115, 0.0585], ["Se", 0.3377, 0.7833, 0.9912], ["Se", 0.3381, 0.7836, 0.1249], ["W", 0.8379, 0.4505, 0.0584], ["Se", 0.5042, 0.1166, 0.991], ["Se", 0.5041, 0.1169, 0.1257], ["W", 0.0055, 0.7836, 0.0582], ["Se", 0.6713, 0.4493, 0.9905], ["Se", 0.6707, 0.4493, 0.1251], ["W", 0.0057, 0.283, 0.0587], ["Se", 0.671, 0.9499, 0.9907], ["Se", 0.6709, 0.9493, 0.1258], ["Ti", 0.0434, 0.7703, 0.6181], ["O", 0.8655, 0.4442, 0.4942], ["N", 0.8305, 0.0218, 0.6329], ["Zr", 0.3028, 0.7513, 0.6251], ["Zr", 0.2903, 0.6191, 0.7941], ["O", 0.3811, 0.4725, 0.3255], ["Zr", 0.902, 0.4091, 0.8106], ["Ti", 0.0207, 0.8432, 0.3325], ["O", 0.6733, 0.1819, 0.4589], ["O", 0.7091, 0.0478, 0.538], ["Zr", 0.6224, 0.2482, 0.7206], ["O", 0.4542, 0.0238, 0.3722], ["Zr", 0.8484, 0.2566, 0.5086], ["N", 0.7523, 0.9292, 0.4236], ["O", 0.8798, 0.8648, 0.3556], ["O", 0.3633, 0.1509, 0.6413], ["Zr", 0.4882, 0.6016, 0.6092], ["O", 0.6202, 0.6377, 0.6685], ["N", 0.1569, 0.1583, 0.5738], ["O", 0.8492, 0.2893, 0.5875], ["O", 0.783, 0.6114, 0.2406], ["O", 0.2585, 0.6519, 0.328], ["O", 0.5999, 0.0582, 0.8736], ["O", 0.182, 0.8619, 0.3639], ["Zr", 0.9629, 0.0515, 0.404], ["O", 0.098, 0.5837, 0.7985], ["O", 0.4411, 0.9568, 0.5941], ["O", 0.4571, 0.6054, 0.7572], ["O", 0.2605, 0.3398, 0.4096], ["O", 0.8876, 0.9599, 0.5196], ["O", 0.7018, 0.15, 0.6707], ["O", 0.7255, 0.2417, 0.7817], ["O", 0.9953, 0.4545, 0.3924], ["O", 0.9431, 0.6502, 0.35], ["O", 0.5901, 0.3066, 0.293], ["Ti", 0.6849, 0.7486, 0.3828], ["Zr", 0.4875, 0.4469, 0.3947], ["O", 0.316, 0.5527, 0.8646], ["O", 0.2794, 0.5485, 0.6233], ["Zr", 0.1945, 0.3655, 0.5671], ["N", 0.4571, 0.0768, 0.7443], ["O", 0.9628, 0.14, 0.7328], ["O", 0.7442, 0.3728, 0.3778], ["O", 0.3522, 0.0619, 0.4826], ["Zr", 0.0654, 0.6875, 0.7348], ["N", 0.7826, 0.7719, 0.7479], ["N", 0.562, 0.7867, 0.3466], ["Zr", 0.5483, 0.0036, 0.798], ["Ti", 0.5231, 0.3533, 0.6138], ["N", 0.0858, 0.9968, 0.4434], ["Zr", 0.1986, 0.2708, 0.3235], ["Zr", 0.614, 0.7742, 0.7247], ["O", 0.0006, 0.3111, 0.8307], ["O", 0.5165, 0.873, 0.4628], ["O", 0.1488, 0.0774, 0.3449], ["N", 0.2107, 0.8545, 0.6566], ["O", 0.8828, 0.4024, 0.2892], ["Zr", 0.8808, 0.4537, 0.6306], ["Zr", 0.5399, 0.2352, 0.4745], ["O", 0.9246, 0.8179, 0.5818], ["Zr", 0.1331, 0.6639, 0.3833], ["N", 0.5357, 0.6243, 0.4394], ["Zr", 0.8266, 0.5448, 0.4325], ["Zr", 0.6426, 0.0034, 0.6169], ["Ti", 0.1461, 0.4588, 0.6834], ["O", 0.2966, 0.709, 0.5437], ["O", 0.311, 0.3359, 0.8191], ["Zr", 0.0926, 0.5949, 0.5122], ["Zr", 0.4034, 0.6791, 0.4839], ["O", 0.5928, 0.5138, 0.5721], ["O", 0.6571, 0.9519, 0.753], ["Zr", 0.2736, 0.0453, 0.4051], ["O", 0.3763, 0.506, 0.5328], ["O", 0.9428, 0.1929, 0.4523], ["N", 0.2256, 0.6024, 0.4417], ["O", 0.4298, 0.6734, 0.2383], ["Zr", 0.5907, 0.9582, 0.3904], ["O", 0.8355, 0.4276, 0.8796], ["Zr", 0.3306, 0.0393, 0.5697], ["Ti", 0.2065, 0.1919, 0.6474], ["O", 0.5049, 0.2347, 0.5554], ["Ti", 0.9682, 0.9972, 0.5994], ["Zr", 0.1151, 0.3816, 0.4292], ["O", 0.0237, 0.044, 0.8158], ["N", 0.9612, 0.4003, 0.6936], ["N", 0.4515, 0.2413, 0.3959], ["N", 0.0951, 0.2923, 0.6448], ["O", 0.1554, 0.8769, 0.5477], ["O", 0.0238, 0.8351, 0.2615], ["N", 0.6771, 0.396, 0.6535], ["O", 0.1929, 0.2729, 0.246], ["Zr", 0.9687, 0.9422, 0.7469], ["Ti", 0.5795, 0.2125, 0.352], ["N", 0.108, 0.8742, 0.758], ["Zr", 0.7484, 0.5871, 0.7153], ["O", 0.5992, 0.7493, 0.5403], ["N", 0.6763, 0.5765, 0.3601], ["O", 0.2301, 0.655, 0.7057], ["Ti", 0.8823, 0.3085, 0.3446], ["Ti", 0.909, 0.1928, 0.6733], ["O", 0.7983, 0.6978, 0.4721], ["O", 0.7123, 0.1421, 0.3479], ["O", 0.5718, 0.4035, 0.7474], ["Ti", 0.6219, 0.5885, 0.4992], ["O", 0.2065, 0.4201, 0.7459], ["O", 0.2498, 0.1974, 0.7306], ["Zr", 0.7603, 0.4931, 0.3035], ["N", 0.0214, 0.249, 0.3519], ["N", 0.922, 0.6521, 0.671], ["N", 0.0754, 0.3937, 0.5147], ["O", 0.8656, 0.5479, 0.7672], ["O", 0.396, 0.8129, 0.8022], ["Ti", 0.4058, 0.6445, 0.3098], ["Zr", 0.3973, 0.4, 0.7386], ["N", 0.3903, 0.394, 0.6474], ["N", 0.0567, 0.6168, 0.5934], ["N", 0.0306, 0.6938, 0.4569], ["Zr", 0.0987, 0.233, 0.7978], ["Zr", 0.2682, 0.0155, 0.7133], ["O", 0.5128, 0.797, 0.6464], ["Ti", 0.7168, 0.9123, 0.5003], ["Zr", 0.9977, 0.8456, 0.4975], ["N", 0.6135, 0.4419, 0.4651], ["N", 0.0683, 0.0067, 0.6641], ["H", 0.2343, 0.3119, 0.2121], ["H", 0.7257, 0.6336, 0.2199], ["H", 0.3883, 0.7115, 0.2158], ["H", 0.9406, 0.7653, 0.2436], ["H", 0.3333, 0.4098, 0.8446], ["H", 0.6549, 0.1488, 0.8869], ["H", 0.3607, 0.5949, 0.8976], ["H", 0.8499, 0.4061, 0.9155]]}, "definitions": "The barrier for holes is the channel's valence edge less the insulator's, and that for electrons is the insulator's conduction edge less the channel's. By our own rule, the glass's valence edge passes over one filled level for every 20 anions, which in oxides usually puts it 0.2 to 0.7 eV under the highest, and with nitrogen can put it further. Its conduction edge passes over up to as many empty levels that are spread over fewer than ten atoms.", "run_times": ["r²SCAN and HSE06 on the channel in our DFT code, 2 runs (3 to 12 atoms): 24 to 45 s each on 16 vCPUs (AMD EPYC, Intel Xeon).", "melt, quench and vibrations of the glass with PET-MAD, 6 runs (104 atoms): 1,508 to 2,267 s each on 4 vCPUs (AMD EPYC).", "r²SCAN relaxation of the glass in our DFT code, 6 runs (104 atoms): 190 to 417 s each on 16 vCPUs (AMD EPYC).", "levels of the glass in our DFT code, once with HSE06 and twice with dielectric-dependent PBE0, 6 runs (104 atoms): 248 to 750 s each on 16 vCPUs (AMD EPYC).", "melt and quench of the film with PET-MAD, 16 runs (132 atoms): 937 to 2,242 s each on 4 vCPUs (AMD EPYC, Intel Xeon).", "relaxation of the sheet on the film with PET-MAD and D3, 16 runs (168 atoms): 488 to 747 s each on 4 vCPUs (AMD EPYC).", "r²SCAN+rVV10 relaxation of the stack in our DFT code, 16 runs (168 atoms): 100 to 163 s each on 16 vCPUs (AMD EPYC)."]}